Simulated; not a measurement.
{"step": "CH3OH* → CH2OH* + H*", "face": "Ir(111)", "about": "Part of a network of reactions for the thermal atomic layer deposition of Ir on itself. The slab was cut from the crystal at rev-vdW-DF2's lattice (a = 3.859 Å), and is 11.1 Å thick, with its lowest 67% of atoms held. In rev-vdW-DF2's tests of this slab with Cl, CO and an adatom, a finer k-mesh than the energies' moved an energy of adsorption by up to 0.02 eV (1.0%), a wider cell (where the site was the same) by 0.05 eV (2.3%), and more held layers by 0.06 eV (2.9%), where the percentages are of those energies' mean size.", "method": "Plane-wave PAW DFT in our DFT code. rev-vdW-DF2 made the structures and vibrations, from starts that learned potentials proposed, and r²SCAN+rVV10, optB88-vdW and RPBE are single points on those structures. optB88-vdW is close kin to rev-vdW-DF2, so their agreement shows little, and RPBE has no dispersion, so it binds large fragments too weakly. A star marks what is adsorbed. Each fragment is alone in its cell on a clean face, where a film that grows is crowded and rough. Energies are electronic, with no zero-point energy unless they say so. The slab is Ir96, with its lowest 64 atoms held, in a cell of 1.03 nm² by 27.5 Å, with a dipole correction. Its k-mesh is 2×2 shifted for structures and 3×3 shifted for energies, which are extrapolated from a Gaussian smearing of 0.2 eV. Each energy had a search for lower electronic states. rev-vdW-DF2's also tested for a magnet, and the other methods have spin only where it found one. Wavenumbers are with the slab held still, so by the reduced mass the stretch of a bond to one of its atoms is too low, by up to about half where that atom is much the lighter. Reactants and products are each at their lowest found, and apart, from runs that aren't among those timed here. Free molecules and solids were relaxed in rev-vdW-DF2 too, in cells and meshes of their own, and each method has one cutoff for them and the slab. Atoms count as bonded within 1.22 times the sum of their covalent radii plus 0.1 Å, and hollows of different stacking aren't told apart.", "search": "The learned potential PET-MAD began 18 scans and 40 guesses with the bonds half made, and refined the lowest, which it also tried at 24 other places. DFT tried 3 of the lowest paths, and a lower one may exist. Moves between sites and conformers are taken to be faster than the step. One calculator jumped between all these structures, which is the likely cause of any warning on its trajectory's energy.", "known_errors": ["Against 15 barriers of small molecules on Ru, Rh, Ir and NiAl, derived from measurements (three are those of functionals that match molecular beams, one of them RPBE), the mean absolute error was 0.41 eV (46% of the mean size) in rev-vdW-DF2, 0.50 (55%) in r²SCAN+rVV10, 0.35 (39%) in optB88-vdW and 0.16 (18%) in RPBE. On average rev-vdW-DF2 put the 7 from the gas 0.56 eV (77%) too low, the 5 splittings on the surface 0.29 eV (31%) too low and the 3 recombinations 0.28 eV (22%) too high. In rev-vdW-DF2, 29 differences between them of over 0.2 eV (0.87 on average) were 58% off, and 86% had the right sign. So rev-vdW-DF2 missed our pass mark (0.2 eV and 25%, with differences under 50% off and 85% right in sign). RPBE met it. Trends between faces are barely tested. No measured case had a halogen, a precursor or a large ligand, or was on Mo or a silicide.", "A random 162 steps were searched again on PET-MAD alone, about three times as hard and from another seed. In rev-vdW-DF2 its top was over 0.1 eV lower (about 14% of a typical barrier) in 24, and that much higher in 11. Only 10 of the lower ones were converged saddles that lead to the products, and those were at most 0.5 eV lower.", "As a test of the program alone, VASP made r²SCAN+rVV10 single points on the same structures for 1099 steps of smaller fragments without spin. Its barriers differed from our DFT code's by a mean 0.004 eV (0.6% of their mean size), and by at most 0.03."], "outcome": "The top is a saddle that was converged on DFT's forces, with a negative curvature along its mode. DFT relaxations from its two sides gave the structures before and after it. Those could stop at 0.05 eV/Å, so either may be a shelf and no true minimum.", "top_above_the_reactants_eV": {"rev-vdW-DF2": 0.72, "r²SCAN+rVV10": 0.75, "optB88-vdW": 0.81, "RPBE": 0.75, "range": "0.09 eV, 12% of their mean size (0.09 eV without RPBE)"}, "top_above_the_free_molecule_eV": {"rev-vdW-DF2": 0.02, "r²SCAN+rVV10": -0.15, "optB88-vdW": 0.08, "RPBE": 0.71, "range": "0.86 eV, 358% of their mean size (0.23 eV without RPBE)", "signs": "differ"}, "reaction_energy_eV": {"rev-vdW-DF2": -0.22, "r²SCAN+rVV10": -0.32, "optB88-vdW": -0.16, "RPBE": -0.01, "range": "0.31 eV, 175% of their mean size (0.16 eV without RPBE)", "signs": "too near zero to tell"}, "rates": {"about": "By transition-state theory, at kT/h over the highest in free energy of the top and the two sides, with no tunnelling, diffusion or count of equivalent paths. Where two fragments meet, a constant is per site, and is to be multiplied by both coverages. The adsorbate's atoms vibrate harmonically on a rigid slab, with imaginary modes and those under 50 cm⁻¹ raised to that, which understates the entropy of what is loosely bound.", "°C": [200, 300, 400], "forward": {"rev-vdW-DF2_zero_point_change_to_the_top_eV": -0.16, "rev-vdW-DF2_prefactor_over_the_top_at_300_°C_per_s": "6.5e+12", "log10_rate_constant_per_s": {"rev-vdW-DF2": [6.8, 7.9, 8.7], "r²SCAN+rVV10": [6.5, 7.7, 8.5], "optB88-vdW": [5.9, 7.1, 8.0], "RPBE": [6.5, 7.7, 8.5], "range": [0.9, 0.8, 0.7], "range_without_RPBE": [0.9, 0.8, 0.7]}}, "backward": {"rev-vdW-DF2_zero_point_change_to_the_top_eV": -0.05, "rev-vdW-DF2_prefactor_over_the_top_at_300_°C_per_s": "6.4e+13", "log10_rate_constant_per_s": {"rev-vdW-DF2": [4.1, 5.9, 7.1], "r²SCAN+rVV10": [2.8, 4.8, 6.2], "optB88-vdW": [3.9, 5.7, 6.9], "RPBE": [6.2, 7.5, 8.5], "range": [3.4, 2.7, 2.3], "range_without_RPBE": [1.3, 1.1, 0.9]}}, "from_the_gas": {"about": "Of an ideal gas that is trapped at every collision, and then either leaves or takes this step, on 15 sites a nm².", "collisions_per_site_and_s_at_10_Pa": [14000.0, 13000.0, 12000.0], "log10_chance_per_collision": {"rev-vdW-DF2": [-2.8, -2.8, -2.7], "r²SCAN+rVV10": [-1.0, -1.3, -1.5], "optB88-vdW": [-3.5, -3.4, -3.2], "RPBE": [-10.1, -8.8, -7.9], "range": [9.1, 7.5, 6.4], "range_without_RPBE": [2.5, 2.1, 1.7]}}}, "in_rev-vdW-DF2": {"apart": {"CH3OH*": "O to 1 Ir", "CH2OH*": "C to 1 Ir; O to 1 Ir", "H*": "H to 1 Ir"}, "along_the_path": {"before": {"eV_against_the_top_on_the_structures_mesh": -0.72, "parting_C1–H2_Å": 1.1, "bonded": "O to 1 Ir"}, "top": {"eV_against_the_top_on_the_structures_mesh": 0.0, "parting_C1–H2_Å": 1.53, "bonded": "C to 1 Ir; H to 1 Ir"}, "after": {"eV_against_the_top_on_the_structures_mesh": -0.51, "parting_C1–H2_Å": 2.44, "bonded": "C to 1 Ir; H to 3 Ir"}}, "at_the_top": {"bonds_to_the_slab_Å": {"C1–Ir(s)": [2.37], "H2–Ir(s)": [1.65]}, "own_bonds_Å": {"C1–H3": 1.1, "C1–H4": 1.1, "C1–O5": 1.37, "O5–H6": 0.98}, "bader_charge_e": 0.14, "bader_charges_e": {"C1": 0.48, "H2": 0.03, "H3": 0.07, "H4": 0.07, "O5": -1.06, "H6": 0.55}, "work_function_eV": {"clean": 5.75, "with_it": 5.39}, "d_band_centre_of_the_bonded_atoms_when_clean_eV": -2.13, "largest_move_of_a_slab_atom_Å": 0.15, "wavenumbers_cm-1": "759i 57 78 110 187 348 482 493 766 1045 1120 1175 1337 1419 1945 2960 3025 3433", "structure_Å": "C1 0.00 0.00 2.51; H2 -1.02 0.51 1.49; H3 -0.48 0.78 3.12; H4 1.08 0.16 2.47; O5 -0.42 -1.23 2.95; H6 0.08 -1.93 2.46; Ir(s) -0.13 0.17 0.15"}}, "notes": ["No barrier was sought between the gas and its adsorbed state."], "run_times": ["a search for a fragment's poses with the learned potential PET-MAD (102 atoms): 256 s on 16 vCPUs (AMD EPYC).", "a search for a step's saddles with the learned potential PET-MAD (102 atoms): 1,053 s on 16 vCPUs (AMD EPYC).", "rev-vdW-DF2 search for a saddle and its ends in our DFT code, with the learned potential PET-MAD choosing the steps (102 atoms): 1,025 s on 16 vCPUs (AMD EPYC).", "rev-vdW-DF2 relaxation of a slab in our DFT code (96 atoms): 58 s on 16 vCPUs (AMD EPYC).", "rev-vdW-DF2 single point on a slab in our DFT code, with a search for lower electronic states, 3 runs (96 to 102 atoms): 30 to 668 s each on 16 vCPUs (AMD EPYC, Intel Xeon).", "r²SCAN+rVV10 single point on a slab in our DFT code, with a search for lower electronic states, 2 runs (96 to 102 atoms): 206 to 273 s each on 16 vCPUs (AMD EPYC).", "optB88-vdW single point on a slab in our DFT code, with a search for lower electronic states, 2 runs (96 to 102 atoms): 52 to 65 s each on 16 vCPUs (AMD EPYC).", "RPBE single point on a slab in our DFT code, with a search for lower electronic states, 2 runs (96 to 102 atoms): 39 to 58 s each on 16 vCPUs (AMD EPYC).", "rev-vdW-DF2 force constants of an adsorbate by finite differences in our DFT code (102 atoms): 707 s on 16 vCPUs (AMD EPYC)."]}